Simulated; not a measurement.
{"formula": "CrMnRu4", "space_group": "Amm2", "property": "magnetic ground state among collinear orders", "method": {"name": "r²SCAN", "program": "dft", "known_error": "On metals of V to Ni other than oxides and halides in our tests, it told rightly whether a magnet has a net moment or is an antiferromagnet in 82 of 96, made strong magnets' net moments 14% too large on average, and gave moments to 13 of 22 that have no magnetic order. Its competing phases and elements may have used any of our builds. Put on one zero, their energies agreed within 0.13 meV per atom in nine of ten, but about one magnetic run in fifty ended in another state."}, "notes": ["The moments are spins alone, and a site's is that within a sphere whose radius is about 0.4 of its atom's shortest bond.", "A label such as Ru1 counts that element's sites, in the structure's order.", "r²SCAN puts the magnetic metals Cr, Fe and Co too low in energy beside many of their compounds, so one that has been made can seem unstable, most of all where that element is among its competing phases.", "Plain r²SCAN's moments in the antiferromagnetic metals that we tested were about right where the measured ones are large, but 1 to 2 μB too high where those are about 2 μB or less. Plain r²SCAN also gives moments, small or large, to many metals that have no magnetic order."], "caution": "Some of these results are doubtful; see the notes after them.", "values": {"magnetic_order": "antiferromagnetic", "kind_of_order_is_decided_in_this_method": true, "net_moment_μB_per_formula_unit": 0.0, "site_moments_μB": {"Cr": [2.43, -2.43], "Mn": [3.27, -3.27], "Ru1": [0.03, -0.03]}, "list_of_orders": [{"order": "the ground state's order (spins opposed in all of the Cr–Cr pairs at 2.73 Å, all of the Mn–Mn pairs at 2.73 Å, half of the Cr–Mn pairs at 3.68 Å, all of the Cr–Cr pairs at 4.25 Å and half of the Cr–Mn pairs at 4.70 Å)", "energy_meV_per_magnetic_atom": -143}, {"order": "spins opposed in all of the Cr–Cr pairs at 2.73 Å, all of the Mn–Mn pairs at 2.73 Å, none of the Cr–Mn pairs at 3.68 Å, none of the Cr–Cr pairs at 4.25 Å and half of the Cr–Mn pairs at 4.70 Å", "energy_meV_per_magnetic_atom": -106}, {"order": "spins opposed in half of the Cr–Cr pairs at 2.73 Å, half of the Mn–Mn pairs at 2.73 Å, none of the Cr–Mn pairs at 3.68 Å, none of the Cr–Cr pairs at 4.25 Å and 3/4 of the Cr–Mn pairs at 4.70 Å", "energy_meV_per_magnetic_atom": -84}, {"order": "Cr opposed to Mn (spins opposed in none of the Cr–Cr pairs at 2.73 Å, none of the Mn–Mn pairs at 2.73 Å, all of the Cr–Mn pairs at 3.68 Å, none of the Cr–Cr pairs at 4.25 Å and all of the Cr–Mn pairs at 4.70 Å)", "energy_meV_per_magnetic_atom": -50}, {"order": "parallel spins on Cr and Mn with Ru2 and Ru3 opposed", "energy_meV_per_magnetic_atom": 0}]}, "structure": {"cell": {"a": 4.255, "b": 2.72, "c": 13.856}, "sites": [["Cr", "2a", 0, 0, 0], ["Mn", "2b", 0.5, 0, 0.2169], ["Ru", "2a", 0, 0, 0.3311], ["Ru", "2a", 0, 0, 0.6693], ["Ru", "2b", 0.5, 0, 0.5491], ["Ru", "2b", 0.5, 0, 0.8876]], "relaxed_in": "r²SCAN", "starting_structure": "a calculated one from the Alexandria database"}, "ground_state": {"method": "r²SCAN", "program": "dft", "energy_above_hull_meV_per_atom": 90}, "notes_on_the_results": {"notes": ["By their coarse meshes of k-points, the list's energies can be several meV off.", "Spins are opposed in all of the Cr–Cr pairs at 2.72 Å and in all of the Mn–Mn pairs at 2.72 Å.", "This is the lowest state found from 14 collinear starts. The list's distances and energies, per Cr or Mn atom, are from rougher runs with fewer k-points, on the structure relaxed from parallel spins. With the two compared states relaxed and with the full k-points, this state lies 157 meV per Cr or Mn atom below the state whose large Cr and Mn spins are parallel. The list leaves out further states, from −79 up."]}}